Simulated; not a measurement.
{"formula": "Sr7TiN6", "space_group": "Pbcn", "property": "spin–orbit splittings at the band edges", "method": {"name": "r²SCAN with spin–orbit coupling", "program": "dft", "known_error": "In our tests on 11 semiconductors with no atom heavier than tellurium, r²SCAN's split-off energies were typically 5% under the measured ones (in Carrier and Wei, arXiv:cond-mat/0403409), while its gaps are usually too narrow, and its spin splittings have had only one test against measurement (Sakano et al., arXiv:1205.3005)."}, "notes": ["The bands, and so the gap, were made self-consistent with spin–orbit coupling, with no atom moved.", "The crystal has an inversion, which with time reversal keeps every level twofold, so no band's spins are split.", "The remaining notes are on the crystal's structure and ground state.", "The gap in r²SCAN is typically 20 to 30% too narrow, by our tests."], "structure": {"cell": {"a": 11.635, "b": 6.632, "c": 13.859}, "sites": [["Sr", "4c", 0, 0.0566, 0.25], ["Sr", "8d", 0.0369, 0.2345, 0.5219], ["Sr", "8d", 0.2063, 0.3909, 0.1201], ["Sr", "8d", 0.233, 0.3398, 0.8731], ["Ti", "4c", 0, 0.5627, 0.25], ["N", "8d", 0.0551, 0.3913, 0.3531], ["N", "8d", 0.1255, 0.2621, 0.7072], ["N", "8d", 0.1649, 0.0912, 0.9974]], "relaxed_in": "r²SCAN", "starting_structure": "a calculated one from the Materials Project"}, "values": {"r²SCAN_gap_without_the_coupling_eV": 1.92, "r²SCAN_gap_with_the_coupling_eV": 1.92, "valence_top_at": "Γ", "conduction_bottom_at": "Γ", "valence_spin_splitting_meV": 0, "valence_spin_splitting_coefficient_α_eV_Å": 0, "conduction_spin_splitting_meV": 0, "conduction_spin_splitting_coefficient_α_eV_Å": 0}, "ground_state": {"method": "r²SCAN", "program": "dft", "energy_above_hull_meV_per_atom": 0, "magnetic_order": "none"}, "notes_on_the_results": {"notes": ["Without the coupling, neither edge is a threefold level that lies clear of the other bands, so no split-off energy is given."]}, "run_times": {"this_property": ["r²SCAN+SOC single point with band energies (56 atoms, 8 k-points, with a search for the band edges over many further k-points): 1.9 min on 16 vCPUs (Intel Xeon)."]}}